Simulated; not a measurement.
{"property": "core-level binding energies and their shifts (XPS)", "surface": "hydroxylated monoclinic HfO₂(-111), with 2.3 terminal OH and 2.3 bridging OH per nm²", "species": "Hhfac (hexafluoroacetylacetone (enol)), after a reaction on the surface. It is split into C5HF6O2 (bonded to the surface's Hf) and H (bonded to the surface's O). Within the adsorbate 1 O–H bond opened.", "structure_from": "r²SCAN+rVV10 in our DFT code relaxed it, after a search with a learned potential. That search was for the whole adsorbate and met this product on the way, so other products may lie lower, and the barrier to it wasn't calculated. In that functional it lies at -2.26 eV from the clean slab and the free adsorbate.", "series": ["Core levels of the products of the adsorption of the β-diketones on hydroxylated monoclinic HfO₂(-111), with 2.3 terminal OH and 2.3 bridging OH per nm², changing the end groups", "Core levels of the products of the adsorption of Hhfac on hydroxylated crystalline oxides, changing the oxide", "Core levels of the products of the adsorption of Hhfac on hydroxylated HfO₂, changing its form and face", "Core levels of the products of the adsorption of Hhfac on the metals, nitrides and oxides that meet in selective deposition, changing the surface", "Core levels of the products of the adsorption of Hhfac on monoclinic HfO₂(-111), changing how the surface is ended"], "slab": "The slab was cut from the bulk crystal, with 3 trilayers, of which the lowest is held. Water was split on it, at places that were sought with the learned potential PET-MAD and ranked in r²SCAN+rVV10. Its back has the same ending, which is held too. Here its cell has 14 H, 80 O, 36 Hf, 5 C and 6 F in all, on 1.31 nm², which makes 0.76 of the added species per nm². A terminal OH can lean over to bridge two Hf at almost no change of energy, so an adsorbate can move it. On the like face of ZrO₂ every OH is bridging.", "definition": "A binding energy is the energy that takes one electron out of that atom's core shell, with the other electrons relaxed and the nuclei held, as in the main line of an X-ray photoelectron spectrum (XPS). It counts from the clean face's vacuum level, with the substrate's own lines held where they are on the clean face, as spectra are aligned in practice. A measured spectrum counts from the sample's Fermi level, and so lies several eV lower, so it's the distances between the lines here, the substrate's included, that compare with one. A shift is this line less the other, so that a positive one is a higher binding energy. Its initial-state part is the change in the depth of the shell's Kohn–Sham level without a hole, and its final-state part is the rest, which is negative where the hole is better screened. Satellites, multiplets and vibrations are left out.", "method": "Plane-wave PAW DFT in VASP 6.6.1, in r²SCAN, HSE06 and PBEsol, all on that one structure, with a cutoff of 450 eV, real-space projectors, Gaussian smearing of 0.05 eV, the Γ point, and the Coulomb kernel cut off across the vacuum. The PAW files are H, O, Hf_sv_GW, C and F. Each energy is the difference of two self-consistent total energies, with and without the hole (ΔSCF). The hole is spherical and has no spin, and the rest of the core is frozen. The runs have no spin. The electron leaves the slab. Our own classical correction turns the thin slab, with a hole in every cell, into a thick solid with one hole. It treats the hole as a charge in a layered dielectric (after Komsa and Pasquarello, Phys. Rev. Lett. 110, 095505, 2013), whose permittivity is the slab's own answer to a field in r²SCAN. With a hole the bands' fillings are held, with few or no empty bands, so VASP's warnings of too few bands and of their order are expected. The energy is minimised until a step gains under 3 meV, or for at most 16 steps (twice, if those still gain over 30), in PBEsol from the ground state's orbitals, and then in each other functional from the last one's. That aims at the state which grows out of the ground state, though where the hole pulls an empty level down, electrons can drift into it. Charges are Bader's, from critic2, and count the hole's own. They're only a rough guide to a shift, since a hole makes its atom's basin swell, and the border between two atoms of one element moves easily. So a species' gain of Bader electrons overstates what the hole draws from the slab, most of all where its atom is bonded to the surface. A bond here is a distance within about 0.4 Å of the sum of two covalent radii.", "scale": "The calculation gives only differences, so each functional is made to match one measured line of each element, which no shift depends on: O 1s at 539.9 eV in H2O gas (as given by Ozaki et al., 2016); F 1s at 694.31 eV in HF gas (as given by Beach, 1985); C 1s at 290.84 eV in CH4 gas (as given by Wang and Chong, 2025); Hf 4f7/2 at 14.2 eV from the Fermi level in hafnium (as given by the X-Ray Data Booklet), with HSE06 made to match r²SCAN on HfCl4 gas instead. ", "known_errors": "Our lab check was on OH, water and small molecules on oxides, half of them on TiO₂. r²SCAN missed 14 measured shifts between two lines of one element in one sample by 0.30 eV on average, or 11% of their mean size (HSE06 by 0.31 eV and PBEsol by 0.29 eV), and by 1.1 at most, and had the right sign in 14 of the 14 of 0.2 eV or more. It missed 4 distances between lines of unlike elements by 0.34 eV on average, or 0.16% (HSE06 by 0.26 eV and PBEsol by 0.53 eV), and by 0.5 at most. That met our own marks. It had no case like this one, with such a species on this sort of substrate, so these values' errors may be larger. A transition metal's own line in a compound is less sure: r²SCAN missed 6 measured shifts of Ti, Cr, Fe and Co between gases by 0.45 eV on average, or 18% (HSE06 by 0.30 eV). The scale of Hf is set in a metallic crystal, and carries over to other materials less well. On such scales r²SCAN's binding energies of gases were off from measurements by -0.1 to +0.1 eV for Sn, -1.2 to -0.3 eV for Ti, -1.1 to -0.3 eV for Cr, +0.3 to +0.4 eV for Fe and +0.2 to +0.9 eV for Co (at most 0.3%), and no other element was tested. A distance between such a line and another element's has that error too, and shifts between like compounds should be surer. On the molecules by which we chose the PAW files, r²SCAN's shifts differed on average from those of all-electron PySCF, whose whole core relaxes, by 0.03 eV for O (2%; 8 molecules; 0.05 eV in the final-state part alone), 0.03 eV for F (3%; 8 molecules; 0.01 eV in the final-state part alone), 0.05 eV for C (1%; 10 molecules; 0.03 eV in the final-state part alone) and 0.04 eV for Hf (2%; 3 molecules; 0.25 eV in the final-state part alone). In tests on a few insulators and semiconductors, a line moved by 0.03 eV on average and 0.16 at most with the holes twice as far apart, at the same coverage (21 holes, in PBEsol); by 0.03 eV on average and 0.10 at most with a thicker slab (9 holes, in PBEsol); by 0.01 eV on average and 0.08 at most with a finer k-mesh (15 holes, in PBEsol); by 0.03 eV on average and 0.13 at most with a cutoff of 600 eV and exact projectors (9 holes, in r²SCAN). Between our thin slabs of one compound, the distance of the substrate's own lines from each other varies by up to about 0.4 eV (0.7 in SrTiO₃). No shift of a surface species from a free molecule was checked against measurements, and such a one also has the error of the face's vacuum level. The lines are for this coverage, and include the field of the species in the other cells. In three PBEsol tests outside metals, a quarter of the coverage moved a line by 0.14 to 0.37 eV, or 14 to 27% of the species' change to the vacuum level. A line also depends on its structure: bonds 0.02 Å shorter moved one molecule's Hf 4f by 0.22 eV.", "substrate": {"about": "Its own lines are of a hole on one atom near the clean slab's middle, which is only 5 Å under its outermost atoms, moved by their initial-state shifts to the mean of that element's atoms there.", "binding_energy_eV": {"Hf 4f7/2": {"r²SCAN": 21.33, "HSE06": 21.31, "PBEsol": 20.97}, "O 1s": {"r²SCAN": 535.2, "HSE06": 535.2, "PBEsol": 535.35}}, "standard_deviation_of_those_atoms'_levels_in_r²SCAN_eV": {"Hf": 0.05, "O": 0.21}, "electronic_permittivity_in_the_slab's_middle_in_r²SCAN": 4.5, "change_of_the_vacuum_level_from_the_clean_face's_in_r²SCAN_eV": -0.06}, "lines": [{"line": "O 1s", "atom": "O1", "which_is": "O in C5HF6O2, bonded to C, and to Hf of the surface", "atoms_like_it_with_itself": 2, "bond_lengths_ang": {"C": [1.24], "surface Hf": [2.2]}, "height_over_the_clean_face's_outermost_heavy_atom_ang": 0.4, "binding_energy_eV": {"r²SCAN": 537.23, "HSE06": 537.18, "PBEsol": 537.22}, "shifts": [{"from": "the substrate's own line", "eV": {"r²SCAN": 2.02, "HSE06": 1.98, "PBEsol": 1.87}, "initial-state_part_in_r²SCAN_eV": 1.32, "final-state_part_in_r²SCAN_eV": 0.7}, {"from": "free Hhfac's O bonded to C", "eV": {"r²SCAN": -1.68, "HSE06": -1.74, "PBEsol": -1.73}, "initial-state_part_in_r²SCAN_eV": -0.33, "final-state_part_in_r²SCAN_eV": -1.35}], "in_r²SCAN": {"bader_charge_without_and_with_the_hole_e": [-1.22, -0.73], "species'_gain_of_bader_electrons_with_the_hole": 0.15, "range_of_the_like_atoms'_initial-state_shifts_from_this_one_eV": [0.0, 0.14], "correction_for_the_hole's_images_already_included_eV": 2.73}}, {"line": "F 1s", "atom": "F2", "which_is": "F in C5HF6O2, bonded to C", "atoms_like_it_with_itself": 6, "bond_lengths_ang": {"C": [1.34]}, "height_over_the_clean_face's_outermost_heavy_atom_ang": 3.8, "binding_energy_eV": {"r²SCAN": 693.5, "HSE06": 693.58, "PBEsol": 693.42}, "shifts": [{"from": "free Hhfac's F bonded to C (the mean of 6 such atoms, at 694.49 eV in r²SCAN, which lie from 694.41 to 694.63)", "eV": {"r²SCAN": -0.99, "HSE06": -0.95, "PBEsol": -1.03}, "initial-state_part_in_r²SCAN_eV": -0.13, "final-state_part_in_r²SCAN_eV": -0.86}], "in_r²SCAN": {"bader_charge_without_and_with_the_hole_e": [-0.67, 0.07], "species'_gain_of_bader_electrons_with_the_hole": 0.1, "range_of_the_like_atoms'_initial-state_shifts_from_this_one_eV": [-0.12, 0.22], "correction_for_the_hole's_images_already_included_eV": 3.06}}, {"line": "C 1s", "atom": "C3", "which_is": "C in C5HF6O2, bonded to O and 2 C", "atoms_like_it_with_itself": 2, "bond_lengths_ang": {"O": [1.24], "C": [1.4, 1.55]}, "height_over_the_clean_face's_outermost_heavy_atom_ang": 1.6, "doubt": "Its energy was slow to settle, probably as electrons drifted into a level that the hole pulls down. So every functional's value may include some or all of that transfer, and a measured line may be split, or lie higher. ", "binding_energy_eV": {"r²SCAN": 292.82, "HSE06": 293.13, "PBEsol": 292.67}, "shifts": [{"from": "free Hhfac's C bonded to O and 2 C (the mean of 2 such atoms, at 294.40 eV in r²SCAN, which lie from 294.33 to 294.47)", "eV": {"r²SCAN": -1.58, "HSE06": -1.47, "PBEsol": -1.65}, "initial-state_part_in_r²SCAN_eV": -0.15, "final-state_part_in_r²SCAN_eV": -1.43}], "in_r²SCAN": {"bader_charge_without_and_with_the_hole_e": [0.92, -0.19], "species'_gain_of_bader_electrons_with_the_hole": 0.24, "correction_for_the_hole's_images_already_included_eV": 2.78}}, {"line": "C 1s", "atom": "C4", "which_is": "C in C5HF6O2, bonded to 3 F and C", "atoms_like_it_with_itself": 2, "bond_lengths_ang": {"F": [1.34, 1.34, 1.35], "C": [1.55]}, "height_over_the_clean_face's_outermost_heavy_atom_ang": 2.4, "binding_energy_eV": {"r²SCAN": 297.54, "HSE06": 297.85, "PBEsol": 297.3}, "shifts": [{"from": "free Hhfac's C bonded to 3 F and C (the mean of 2 such atoms, at 298.93 eV in r²SCAN, which lie from 298.76 to 299.11)", "eV": {"HSE06": -1.35, "PBEsol": -1.42}, "initial-state_part_in_r²SCAN_eV": -0.31, "final-state_part_in_r²SCAN_eV": -1.08}], "in_r²SCAN": {"bader_charge_without_and_with_the_hole_e": [1.85, 0.9], "species'_gain_of_bader_electrons_with_the_hole": 0.11, "range_of_the_like_atoms'_initial-state_shifts_from_this_one_eV": [0.0, 0.21], "correction_for_the_hole's_images_already_included_eV": 2.93}}, {"line": "C 1s", "atom": "C5", "which_is": "C in C5HF6O2, bonded to H and 2 C", "atoms_like_it_with_itself": 1, "bond_lengths_ang": {"H": [1.08], "C": [1.4]}, "height_over_the_clean_face's_outermost_heavy_atom_ang": 2.3, "binding_energy_eV": {"r²SCAN": 290.12, "HSE06": 290.15, "PBEsol": 290.1}, "shifts": [{"from": "free Hhfac's C bonded to H and 2 C", "eV": {"r²SCAN": -1.67, "HSE06": -1.68, "PBEsol": -1.71}, "initial-state_part_in_r²SCAN_eV": -0.41, "final-state_part_in_r²SCAN_eV": -1.26}], "in_r²SCAN": {"bader_charge_without_and_with_the_hole_e": [0.05, -1.21], "species'_gain_of_bader_electrons_with_the_hole": 0.15, "correction_for_the_hole's_images_already_included_eV": 2.86}}, {"line": "Hf 4f7/2", "atom": "Hf6", "which_is": "surface Hf bonded to 6 O, and to O of the species", "atoms_like_it_with_itself": 2, "bond_lengths_ang": {"O": [2.06, 2.08, 2.13, 2.15, 2.19, 2.28], "species O": [2.2]}, "height_over_the_clean_face's_outermost_heavy_atom_ang": -1.8, "binding_energy_eV": {"r²SCAN": 21.48, "HSE06": 21.47, "PBEsol": 21.11}, "shifts": [{"from": "the substrate's own line", "eV": {"r²SCAN": 0.15, "HSE06": 0.16, "PBEsol": 0.14}, "initial-state_part_in_r²SCAN_eV": 0.09, "final-state_part_in_r²SCAN_eV": 0.06}], "in_r²SCAN": {"bader_charge_without_and_with_the_hole_e": [2.69, 2.84], "range_of_the_like_atoms'_initial-state_shifts_from_this_one_eV": [0.0, 0.06], "correction_for_the_hole's_images_already_included_eV": 2.38}}, {"line": "O 1s", "atom": "O7", "which_is": "surface O bonded to 2 H and Hf", "atoms_like_it_with_itself": 1, "bond_lengths_ang": {"H": [0.97, 1.0], "Hf": [2.26]}, "hydrogen_bonds": ["donated to O, 1.66 Å from the H"], "height_over_the_clean_face's_outermost_heavy_atom_ang": 0.1, "binding_energy_eV": {"r²SCAN": 538.75, "HSE06": 538.76, "PBEsol": 538.61}, "shifts": [{"from": "the substrate's own line", "eV": {"r²SCAN": 3.54, "HSE06": 3.57, "PBEsol": 3.26}, "initial-state_part_in_r²SCAN_eV": 1.76, "final-state_part_in_r²SCAN_eV": 1.78}], "in_r²SCAN": {"bader_charge_without_and_with_the_hole_e": [-1.33, -0.87], "correction_for_the_hole's_images_already_included_eV": 2.53}}], "agreement_of_the_functionals": {"shifts_whose_sign_they_agree_on": 8, "shifts_whose_sign_they_disagree_on": 0, "their_mean_span": "0.11 eV, or 7% of the shifts' mean size"}, "clean_face's_top_atoms'_binding_energies_in_r²SCAN_eV": ["O bonded to H and Hf, 0.0 Å deep: 535.96", "Hf bonded to 7 O, 1.9 Å deep: 21.28", "Hf bonded to 7 O, 2.2 Å deep: 21.59", "O bonded to H and 2 Hf, 0.6 Å deep: 536.22", "O bonded to 3 Hf, 1.3 Å deep: 534.75", "O bonded to 3 Hf, 1.2 Å deep: 535.15", "Hf bonded to 6 O, 1.9 Å deep: 21.52", "O bonded to 4 Hf, 2.8 Å deep: 535.51", "O bonded to 3 Hf, 2.0 Å deep: 534.75", "O bonded to 3 Hf, 1.7 Å deep: 535.11", "O bonded to 3 Hf, 3.2 Å deep: 535.19"], "structure": {"about": "In Å, with z along the outward normal. The atoms with lines are numbered, and the rest of the species and the slab's nearest atoms follow.", "cell_ang": [[11.87, 0.0, 0.0], [-4.945, 11.033, 0.0], [0.0, 0.0, 25.0]], "atoms": ["O1 0.00 0.00 0.00", "F2 0.25 0.86 3.37", "C3 0.01 -0.22 1.22", "C4 0.35 1.04 2.05", "C5 -0.22 -1.41 1.92", "Hf6 -0.30 0.21 -2.17", "O7 2.58 -1.80 -0.30", "C -0.57 -2.64 1.37", "O -0.72 -2.99 0.18", "C -0.77 -3.83 2.34", "F -0.65 -3.52 3.63", "F 0.14 -4.78 2.05", "F -1.99 -4.38 2.15", "F 1.60 1.44 1.78", "F -0.48 2.04 1.71", "H -0.16 -1.36 3.00", "H 3.47 -1.98 0.04", "H 2.10 -2.68 -0.39", "O -0.22 -0.03 -4.21", "O -1.59 -1.34 -1.67", "O 1.76 0.75 -2.12", "O -0.73 2.27 -1.73", "Hf -0.49 -3.19 -1.96", "O 0.84 -1.65 -2.26", "Hf 2.80 -1.06 -2.42", "O -2.37 0.67 -3.01", "H -2.26 1.93 0.17", "H -2.99 -5.31 0.22", "H 1.12 -4.66 -0.27", "O 1.36 -4.04 -0.97", "O 4.80 -1.43 -1.67", "O -1.37 -5.16 -1.72", "O 3.25 -3.04 -3.03", "O -3.75 -5.33 -0.37", "O -3.06 1.98 -0.38", "O -5.02 -7.65 -1.02", "Hf -2.00 0.78 -5.09", "Hf -3.35 -1.34 -2.63", "Hf -2.79 2.59 -2.30"]}, "run_times": ["the ground state of a slab in VASP, in PBEsol and then r²SCAN and then HSE06, with its answer to a field (141 atoms): 4,709 s on 16 vCPUs (Intel Xeon).", "a core hole of a slab in VASP, in PBEsol and then r²SCAN and then HSE06, 7 runs (141 atoms): 2,005 to 3,742 s each on 16 vCPUs (AMD EPYC, Intel Xeon)."]}